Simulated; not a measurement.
{"formula": "AgGaAl4", "space_group": "P2/c", "property": "optical response and colour of a metal", "method": {"name": "r²SCAN", "program": "dft", "known_error": "In our tests on 21 metals, its reflectance near 633 nm missed the measured one by 4 percentage points in the median, but by 19 to 28 in copper, TiN and AuAl₂, and in an earlier test by 38 in VN."}, "notes": ["The spectrum is that of independent particles, without local fields or spin–orbit coupling. The free electrons' damping isn't calculated, but taken as 0.1 eV. The transitions between bands are smeared by 0.1 eV, and their lifetimes, which would smooth peaks and dips, are left out.", "A reflectance is a flat surface's at normal incidence, and the colour is that of its mirror reflection in daylight. They and ε are means over polarisations. The film is free-standing and has that mean ε, and the sunlight is AM1.5G. The sphere is far smaller than the wavelength, and a value for a range is a mean over photon energy.", "The lowest plasmon is taken as the first energy at which ε₁ rises through zero with an ε₂ under 2, or under 5 if that zero is sharp. The strongest peak of energy loss can lie far higher. Over 8 eV ε₁ often grazes zero, so the plasmon can be many eV wide, and another zero could have counted. Its energy hasn't been tested against measurement."], "structure": {"cell": {"a": 6.642, "b": 4.855, "c": 6.25, "beta": 97.31}, "sites": [["Ag", "2e", 0, 0.1078, 0.25], ["Ga", "2f", 0.5, 0.3858, 0.25], ["Al", "4g", 0.1681, 0.3904, 0.9148], ["Al", "4g", 0.3344, 0.1149, 0.5825]], "relaxed_in": "r²SCAN", "starting_structure": "a calculated one from the Alexandria database"}, "values": {"unscreened_plasma_energy_of_free_electrons_eV": 8.15, "least_unscreened_plasma_energy_over_polarisations_eV": 7.26, "polarisation_of_plasmon_and_onset": "in the direction in which the crystal conducts best", "lowest_plasmon_eV": 14.81, "interband_onset_eV": null, "reflectance_percent": {"450 nm": 88, "550 nm": 87, "633 nm": 87, "650 nm": 86}, "permittivity_at_633_nm": {"ε1": -48, "ε2": 32}, "interband_ε2": {"0.5 eV": 182, "0.75 eV": 110, "1 eV": 88, "1.25 eV": 71, "1.5 eV": 60, "2 eV": 29, "3 eV": 8.0, "5 eV": 1.8}, "plasmonic_quality_−ε1/ε2_at_633_nm": 1.5, "colour_CIELAB": {"L*": 95, "a*": 0, "b*": 0, "C*": 0}, "sunlight_absorbed_by_an_opaque_piece_percent": 14, "daylight_through_a_10_nm_film_percent": 8, "width_of_hyperbolic_range_eV": 0.0, "absorption_of_a_small_sphere_in_water_um2_per_um3": {"400 to 700 nm": 3.6, "700 to 1350 nm": 1.2}, "mean_interband_ε2_from_800_to_2500_nm": 94}, "ground_state": {"method": "r²SCAN", "program": "dft", "energy_above_hull_meV_per_atom": 104, "magnetic_order": "none"}, "notes_on_the_results": {"notes": ["The free electrons' plasma energy is 8.15 eV (8.7 along c, 8.5 along b and 7.3 perpendicular to the bc plane). The plasmon is given for light polarised in the direction in which the crystal conducts best. With the transitions between bands, the lowest plasmon lies at 14.81 eV, where that polarisation's ε₁ rises through zero and ε₂, with the free electrons' part, is 0.34.", "For light polarised in the direction in which the crystal conducts best, the ε₂ of the transitions between bands is already over 1 at 0.3 eV, the lowest energy that is looked at, so no onset is given. A clear window, in which it stays under 1 just above the plasmon, is looked for only where the plasmon lies under 5 eV.", "At 633 nm, depending on the polarisation, the reflectance runs from 82 to 90%, a contrast of 7 points by the unrounded values.", "The absorption of a small sphere of it in water has no strong, clear peak between 0.5 and 5 eV, but rises to 51 μm² per μm³ by 5 eV. The sphere's plasmon needs ε₁ near −3.5 and a small ε₂."]}, "run_times": {"this_property": ["r²SCAN single point with independent-particle optics (12 atoms, 300 k-points, 150-point k-mesh for the optics, 108 bands, k·p interpolation between the k-points): 39 s on 16 vCPUs (Intel Xeon)."]}}